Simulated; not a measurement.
{"formula": "BiAlS", "space_group": "C2/m", "property": "one free layer's structure and bands, and the energy to peel it off the crystal", "method": {"name": "r²SCAN+rVV10", "program": "dft", "known_error": "In our tests its exfoliation energies lay within the wide scatter of measurements for three crystals and 35% under the one measurement for a fourth, and of gapless layers only graphene has been compared, whose work function it put 0.3 eV too low."}, "notes": ["The layer's values leave out spin–orbit coupling.", "The layer was relaxed with about 14 Å of vacuum between its images, keeping its symmetry, and wasn't tested for distortions or unstable vibrations. Its cell is converged to about 0.3% by its stress, with any steps made between relaxations in fixed cells.", "The space group and the ground state are the bulk crystal's, as are the sizes of the errors in the later notes, though their warnings about the method hold for the layer too."], "caution": "Some of these results are doubtful; see the notes after them.", "structure": {"free_layer": {"layer_group_in_its_standard_setting": "c2/m11", "cell": {"a": 3.437, "b": 8.453, "gamma": 101.73}, "columns": ["element", "x", "y", "height_Å"], "atoms": [["Bi", 0.032, 0.0639, -1.417], ["Bi", 0.968, 0.9361, 1.417], ["Al", 0.1746, 0.3491, -0.092], ["Al", 0.8255, 0.6509, 0.092], ["S", 0.295, 0.5901, -1.326], ["S", 0.7049, 0.4099, 1.326]], "relaxed_in": "r²SCAN+rVV10"}, "bulk_crystal": {"cell": {"a": 16.747, "b": 3.425, "c": 6.035, "beta": 102.91}, "sites": [["Bi", "4i", 0.053, 0, 0.2397], ["Al", "4i", 0.1754, 0, 0.0127], ["S", "4i", 0.3112, 0, 0.2281]], "relaxed_in": "r²SCAN+rVV10", "starting_structure": "a calculated one from the Alexandria database"}}, "values": {"exfoliation_energy_meV_per_Å2": 17.0, "exfoliation_energy_meV_per_atom": 81, "exfoliation_energy_from_a_better_stacking_meV_per_Å2": 17.5, "layer_band_gap_eV": 0.0, "layer_states_at_fermi_level_per_eV_per_atom": 0.07, "layer_work_function_eV": 4.64, "layer_magnetic_order": "none", "layer_thickness_between_outermost_nuclei_Å": 2.83, "layer_strain_when_freed_percent": {"least": -1.2, "greatest": 0.4}, "layer_spacing_in_the_crystal_Å": 5.88, "shortest_contact_between_layers_Å": 3.89}, "ground_state": {"method": "r²SCAN+rVV10", "program": "dft", "energy_above_hull_meV_per_atom": 70, "magnetic_order": "none"}, "notes_on_the_results": {"notes": ["By an estimate from runs of rigid layers, the crystal would gain 0.6 meV/Å² by sliding its layers to another stacking.", "The shortest contact between the crystal's layers is Bi–S, which may be partly a chemical bond, unlike those in the van der Waals crystals of our tests.", "The remaining notes are on the crystal's structure and ground state.", "The crystal's relaxation began in space group P-1 with 6 atoms in the primitive cell, and ended within 0.03 Å of the higher symmetry of space group C2/m."]}, "run_times": {"this_property": ["r²SCAN+rVV10 single point, 7 runs (6 atoms): from 10 s (112 k-points, cell with vacuum) to 33 s (1,344 k-points) on 16 vCPUs (AMD EPYC), summing to 2.6 min.", "r²SCAN+rVV10 single point (6 atoms, 112 k-points, cell with vacuum): 31 s on 4 vCPUs (AMD EPYC).", "r²SCAN+rVV10 relaxation in a fixed cell, 4 runs (6 atoms, 112 k-points, cell with vacuum): from 15 s (6 steps) to 20 s (5 steps) on 16 vCPUs (AMD EPYC), summing to 71 s.", "r²SCAN+rVV10 single point with band energies (6 atoms, 112 k-points, bands at 157 k-points, cell with vacuum): 23 s on 16 vCPUs (AMD EPYC).", "Together these used 69 vCPU-minutes."]}}